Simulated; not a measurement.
{"material": "amorphous Ti₀.₇Zn₀.₃O₁.₂₄N₀.₃₁ on GaN", "family": "amorphous insulators on GaN and silicon carbide", "design": {"channel": "GaN", "host": "Ti", "guest": "Zn", "share": 0.3, "nitrogen": 0.2}, "what": "one cell of amorphous Ti₀.₇Zn₀.₃O₁.₂₄N₀.₃₁", "formula": "Ti31Zn13N14O54", "method": "Quenched from the melt with the learned potential PET-MAD, which also gave the vibrations, and relaxed with its cell in r²SCAN (our DFT code). The gap with vibrations is from one snapshot, so its difference from the gap at rest is noisy. A gap is at Γ. It passes over one filled level for every 20 anions, and up to as many empty ones that are spread over fewer than ten atoms. The optical permittivity is from r²SCAN in VASP.", "check_against_measurements": {"summary": "Barriers for holes were compared with 18 photoemission values from three groups, mostly of simple oxides on GaN. A change of insulator within one group's values was 0.63 eV off, against 1.03 eV for predicting no change, but among the metal oxides alone it was hardly better than predicting no change. Barriers for electrons failed the same check (1.6 eV off, no better than no change), and oxynitrides, the interface's own dipole and the other properties are unchecked.", "properties": {"barrier for holes": {"bar": "missed, with an error in a change of 0.63 eV, where 0.5 was allowed and predicting no change gives 1.03", "least_change_taken_as_resolved": "0.65 eV"}}, "failed": {"barrier for electrons": "an error in a change of 1.63 eV, against a bar of 0.50 and 1.60 for predicting no change"}}, "known_limit": "Against 12 measured cases on GaN and SiC, ten of this method's conduction edges were within about 0.8 eV, as often high as low. MgO's was about 3 eV too low, and that of an oxide of Al and Ti 1.5 eV too high. So a change in the barrier for electrons between insulators was no better than predicting none.", "caveats": ["By our own rule, a cell is partly crystallised if its cations' strongest Bragg peak is over half a perfect crystal's. Glassy ones have 0.15 to 0.4 of it, and some lie between.", "The hybrid's gaps of these glasses can miss those of real films by about 2 eV either way. Silica's is 9.9 eV against a measured 8.9 (Afanas'ev and Stesmans, 2000), and MgO's barriers on GaN are 2.3 eV for holes and 0.1 for electrons, against a measured 1.2 and 2.8 (Supardan and colleagues, 2019)."], "quench_ps": 14.7, "partly_crystallised": false, "gap_ev": {"r2scan": 2.705, "hse06": 3.725, "dielectric_dependent_pbe0": 3.934, "dielectric_dependent_pbe0_with_vibrations": 3.656}, "cations": {"Ti": {"anions_around": 5.516, "median_bond_angstrom": 1.94}, "Zn": {"anions_around": 3.923, "median_bond_angstrom": 1.985}}, "largest_force_left_ev_angstrom": 0.029, "structure_from_learned_potential": {"lattice_angstrom": [[11.157, 0.0, 0.0], [0.0, 11.157, 0.0], [0.0, 0.0, 11.157]], "sites_fractional": [["O", 0.7456, 0.9417, 0.2772], ["Ti", 0.9017, 0.9634, 0.3533], ["Ti", 0.0611, 0.0912, 0.7737], ["Ti", 0.0466, 0.169, 0.2554], ["Ti", 0.5704, 0.9803, 0.2414], ["O", 0.2823, 0.3764, 0.2248], ["O", 0.7066, 0.0671, 0.7299], ["O", 0.2087, 0.6685, 0.6059], ["Ti", 0.1363, 0.4661, 0.2637], ["N", 0.636, 0.0213, 0.0877], ["O", 0.9224, 0.0458, 0.172], ["Zn", 0.2684, 0.2784, 0.3791], ["Ti", 0.9105, 0.3119, 0.7318], ["O", 0.8903, 0.3575, 0.5721], ["O", 0.1628, 0.8711, 0.5328], ["O", 0.6236, 0.2458, 0.4934], ["O", 0.2124, 0.401, 0.692], ["O", 0.5342, 0.9768, 0.4301], ["O", 0.0221, 0.5201, 0.4984], ["Ti", 0.1263, 0.8103, 0.6851], ["Zn", 0.8713, 0.3735, 0.1462], ["Ti", 0.7845, 0.5087, 0.8667], ["Ti", 0.8113, 0.645, 0.0773], ["Ti", 0.697, 0.4098, 0.5631], ["O", 0.6253, 0.5421, 0.809], ["O", 0.4344, 0.4685, 0.0091], ["Zn", 0.9785, 0.6565, 0.2836], ["N", 0.5492, 0.4801, 0.5487], ["O", 0.8579, 0.2409, 0.3361], ["Ti", 0.4454, 0.5243, 0.4194], ["O", 0.9377, 0.4793, 0.7734], ["Ti", 0.3768, 0.7119, 0.6686], ["O", 0.9853, 0.707, 0.6749], ["O", 0.5269, 0.7709, 0.652], ["N", 0.2407, 0.3197, 0.9518], ["O", 0.7929, 0.157, 0.981], ["Zn", 0.4202, 0.7291, 0.1613], ["N", 0.3861, 0.5907, 0.7929], ["Zn", 0.1839, 0.5005, 0.5563], ["O", 0.4811, 0.7334, 0.9943], ["Ti", 0.9367, 0.3667, 0.4079], ["O", 0.7768, 0.6202, 0.2385], ["Ti", 0.6733, 0.2905, 0.3337], ["Ti", 0.8393, 0.9915, 0.6579], ["O", 0.4601, 0.2552, 0.1043], ["O", 0.5762, 0.2182, 0.9239], ["O", 0.4155, 0.9905, 0.1868], ["N", 0.7505, 0.3352, 0.7715], ["Ti", 0.4286, 0.4198, 0.176], ["Ti", 0.2779, 0.4574, 0.8309], ["N", 0.1943, 0.1097, 0.6787], ["O", 0.2498, 0.7257, 0.0574], ["N", 0.0129, 0.2692, 0.1065], ["O", 0.958, 0.4756, 0.2742], ["O", 0.9782, 0.6875, 0.1049], ["Ti", 0.9626, 0.1478, 0.0025], ["Zn", 0.1746, 0.0499, 0.5145], ["O", 0.4438, 0.1096, 0.6426], ["O", 0.8307, 0.671, 0.8878], ["O", 0.9242, 0.1457, 0.6828], ["O", 0.7711, 0.5661, 0.6174], ["O", 0.6836, 0.7447, 0.4505], ["N", 0.005, 0.2537, 0.8703], ["O", 0.3108, 0.4397, 0.4539], ["Zn", 0.3343, 0.0097, 0.7476], ["O", 0.5244, 0.3865, 0.312], ["O", 0.7095, 0.3139, 0.1611], ["Ti", 0.9342, 0.5632, 0.6285], ["Ti", 0.5278, 0.5871, 0.9413], ["Ti", 0.2332, 0.7416, 0.4317], ["N", 0.1859, 0.1064, 0.1899], ["O", 0.1552, 0.6225, 0.332], ["O", 0.7897, 0.8407, 0.7132], ["O", 0.8326, 0.9867, 0.4981], ["O", 0.0872, 0.0501, 0.9401], ["O", 0.1199, 0.4995, 0.1081], ["Ti", 0.0869, 0.3729, 0.9782], ["Ti", 0.7907, 0.9597, 0.0904], ["Ti", 0.9122, 0.8136, 0.835], ["Zn", 0.3003, 0.2441, 0.6821], ["O", 0.7572, 0.7971, 0.1027], ["N", 0.3902, 0.6872, 0.4694], ["O", 0.3551, 0.1008, 0.9085], ["Zn", 0.3313, 0.7715, 0.9095], ["N", 0.3267, 0.123, 0.4208], ["N", 0.0023, 0.9339, 0.726], ["O", 0.0705, 0.7602, 0.8822], ["O", 0.4153, 0.3349, 0.7878], ["O", 0.8753, 0.4741, 0.0039], ["O", 0.4261, 0.5752, 0.2437], ["Ti", 0.7081, 0.1843, 0.8375], ["Ti", 0.2906, 0.0182, 0.2845], ["Ti", 0.6192, 0.1909, 0.0936], ["Zn", 0.5167, 0.8087, 0.4663], ["N", 0.093, 0.3093, 0.3583], ["O", 0.5592, 0.8042, 0.252], ["O", 0.2601, 0.8574, 0.3204], ["O", 0.9139, 0.8034, 0.3434], ["N", 0.2923, 0.8394, 0.7559], ["O", 0.5943, 0.1508, 0.2741], ["Ti", 0.4914, 0.1207, 0.4926], ["Ti", 0.1117, 0.659, 0.0081], ["O", 0.7485, 0.4267, 0.4087], ["O", 0.0445, 0.0489, 0.3846], ["Ti", 0.4028, 0.2534, 0.9389], ["Zn", 0.6915, 0.7227, 0.6303], ["Ti", 0.7217, 0.7651, 0.2979], ["Zn", 0.2281, 0.1043, 0.0263], ["O", 0.1404, 0.5275, 0.8944], ["Zn", 0.4973, 0.4736, 0.7089], ["O", 0.672, 0.5617, 0.0209], ["O", 0.8686, 0.9286, 0.9442]]}, "structure_after_r2scan": {"lattice_angstrom": [[11.195, -0.161, -0.174], [-0.161, 10.952, -0.27], [-0.174, -0.27, 11.255]], "sites_fractional": [["O", 0.7443, 0.9449, 0.2765], ["Ti", 0.8977, 0.9662, 0.3586], ["Ti", 0.0701, 0.0978, 0.7705], ["Ti", 0.0479, 0.1596, 0.2454], ["Ti", 0.5717, 0.9782, 0.2379], ["O", 0.2768, 0.3713, 0.2263], ["O", 0.7223, 0.0661, 0.7363], ["O", 0.2129, 0.6695, 0.6032], ["Ti", 0.1313, 0.4553, 0.2556], ["N", 0.6336, 0.0171, 0.0847], ["O", 0.9217, 0.0468, 0.1719], ["Zn", 0.2647, 0.2761, 0.3766], ["Ti", 0.9029, 0.306, 0.7255], ["O", 0.8871, 0.3582, 0.571], ["O", 0.1601, 0.8696, 0.5302], ["O", 0.6226, 0.249, 0.4921], ["O", 0.2007, 0.4005, 0.6856], ["O", 0.5354, 0.9789, 0.4259], ["O", 0.0143, 0.5235, 0.4991], ["Ti", 0.1331, 0.8153, 0.6801], ["Zn", 0.8684, 0.3673, 0.1319], ["Ti", 0.78, 0.5126, 0.8609], ["Ti", 0.821, 0.6384, 0.0799], ["Ti", 0.6931, 0.4081, 0.5631], ["O", 0.6222, 0.548, 0.8067], ["O", 0.4398, 0.4646, 0.0125], ["Zn", 0.9787, 0.6528, 0.2926], ["N", 0.5509, 0.4869, 0.5506], ["O", 0.8432, 0.2365, 0.3408], ["Ti", 0.4459, 0.5241, 0.4217], ["O", 0.9426, 0.4717, 0.7764], ["Ti", 0.3798, 0.714, 0.6713], ["O", 0.9996, 0.7027, 0.6921], ["O", 0.5301, 0.7765, 0.656], ["N", 0.2328, 0.3275, 0.9406], ["O", 0.7824, 0.1715, 0.9859], ["Zn", 0.4146, 0.7313, 0.163], ["N", 0.385, 0.5947, 0.7947], ["Zn", 0.1797, 0.4982, 0.5487], ["O", 0.4874, 0.7315, 0.9997], ["Ti", 0.9364, 0.368, 0.4073], ["O", 0.7751, 0.6171, 0.2339], ["Ti", 0.6802, 0.2907, 0.3302], ["Ti", 0.8471, 0.9876, 0.6594], ["O", 0.4532, 0.2529, 0.1011], ["O", 0.5666, 0.2179, 0.9214], ["O", 0.4132, 0.9748, 0.1833], ["N", 0.7442, 0.3353, 0.7646], ["Ti", 0.4248, 0.4204, 0.1798], ["Ti", 0.2687, 0.4621, 0.8252], ["N", 0.2011, 0.1067, 0.676], ["O", 0.2596, 0.7335, 0.0604], ["N", 0.0169, 0.2671, 0.1041], ["O", 0.954, 0.4692, 0.272], ["O", 0.9841, 0.6878, 0.1177], ["Ti", 0.957, 0.1431, 0.9929], ["Zn", 0.1738, 0.052, 0.5093], ["O", 0.4511, 0.111, 0.6427], ["O", 0.8377, 0.6738, 0.8882], ["O", 0.9417, 0.1442, 0.6664], ["O", 0.7751, 0.5668, 0.6354], ["O", 0.6825, 0.7402, 0.4497], ["N", 0.9894, 0.2493, 0.868], ["O", 0.3139, 0.4375, 0.4613], ["Zn", 0.3412, 0.0148, 0.7473], ["O", 0.5197, 0.3916, 0.3128], ["O", 0.7055, 0.3174, 0.1641], ["Ti", 0.9369, 0.5571, 0.6379], ["Ti", 0.5298, 0.5843, 0.9432], ["Ti", 0.236, 0.7389, 0.4333], ["N", 0.187, 0.0951, 0.1897], ["O", 0.1542, 0.6121, 0.3356], ["O", 0.7997, 0.8355, 0.7135], ["O", 0.8297, 0.981, 0.5008], ["O", 0.0895, 0.0575, 0.9365], ["O", 0.1196, 0.5013, 0.105], ["Ti", 0.0809, 0.3787, 0.9719], ["Ti", 0.7888, 0.9566, 0.0896], ["Ti", 0.9208, 0.8184, 0.8409], ["Zn", 0.3015, 0.2478, 0.6737], ["O", 0.7626, 0.7936, 0.0978], ["N", 0.3914, 0.6912, 0.4739], ["O", 0.3498, 0.1031, 0.9109], ["Zn", 0.339, 0.7691, 0.9103], ["N", 0.3278, 0.1234, 0.4214], ["N", 0.0087, 0.9346, 0.7292], ["O", 0.069, 0.774, 0.9073], ["O", 0.4094, 0.3407, 0.7872], ["O", 0.8812, 0.4749, 0.9998], ["O", 0.4197, 0.5783, 0.2467], ["Ti", 0.7016, 0.1895, 0.8413], ["Ti", 0.2952, 0.0113, 0.283], ["Ti", 0.6129, 0.1885, 0.0883], ["Zn", 0.522, 0.8125, 0.4714], ["N", 0.088, 0.3072, 0.3578], ["O", 0.5626, 0.8008, 0.2495], ["O", 0.2582, 0.8532, 0.3232], ["O", 0.9092, 0.8032, 0.3442], ["N", 0.2956, 0.8421, 0.7609], ["O", 0.5875, 0.1524, 0.2681], ["Ti", 0.4921, 0.1234, 0.4941], ["Ti", 0.1147, 0.6665, 0.0172], ["O", 0.7468, 0.4331, 0.4136], ["O", 0.0428, 0.053, 0.3839], ["Ti", 0.3957, 0.2634, 0.9387], ["Zn", 0.6888, 0.7187, 0.6313], ["Ti", 0.7211, 0.7625, 0.3], ["Zn", 0.2348, 0.0866, 0.0304], ["O", 0.1403, 0.5373, 0.8952], ["Zn", 0.4911, 0.4755, 0.7053], ["O", 0.681, 0.5528, 0.0106], ["O", 0.8714, 0.9459, 0.9457]]}, "run_times": ["r²SCAN and HSE06 on the channel's crystal in our DFT code (4 atoms): 11 s on 16 vCPUs (Intel Xeon).", "melt, quench and vibrations of the glass with PET-MAD, 6 runs (112 atoms): 2,513 to 3,206 s each on 4 vCPUs (AMD EPYC).", "r²SCAN relaxation of the glass in our DFT code, 6 runs (112 atoms): 380 to 791 s each on 16 vCPUs (Intel Xeon).", "levels of the glass in our DFT code, once with HSE06 and twice with dielectric-dependent PBE0, 6 runs (112 atoms): 504 to 1,305 s each on 16 vCPUs (Intel Xeon).", "melt and quench of the insulator on the channel with PET-MAD, 10 runs (296 atoms): 675 to 3,005 s each on 16 vCPUs (AMD EPYC, Intel Xeon).", "r²SCAN relaxation of the stack in our DFT code, 10 runs (386 atoms): 637 to 1,239 s each on 16 vCPUs (Intel Xeon)."]}